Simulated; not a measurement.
{"formula": "Ag2InGaTe4", "space_group": "I-4", "property": "point defect", "of": {"defect": "Si on Ga's site"}, "method": {"name": "HSE06 supercell at one k-point, with the atoms held where r²SCAN+rVV10 left them after a search in PBEsol, and corrected for its size", "program": "VASP 6.6.1, with our DFT code for the band gap and the permittivities, and pydefect 0.10.1 for the correction", "known_error": "Twenty donors' levels were 0.13 eV from measured ones on average, but the eight deeper than 0.1 eV were 0.3 off and the worst 1.2."}, "notes": ["Charges from +1 to −1 were calculated, in a supercell of 48 atoms whose images lie 11.9 Å apart. There, at one mean-value k-point, away from Γ, VASP relaxed twelve defect structures with PBEsol, and then, with r²SCAN+rVV10, the best at each charge that the defect held. A relaxation stops, often at its first step in the second functional, once it is predicted to gain under 4 meV more in the first or 8 meV in the second, and that gain is counted. One that runs out of steps may have up to 50 meV left. The size correction (after Kumagai and Oba) uses a static permittivity of 11.9 to 12.5 by axis.", "Only the nearest neighbours are listed, so longer bonds may be left out.", "A shallow level's depth isn't the hybrid's own, since the model takes its mass and permittivity from the study in r²SCAN.", "The remaining notes are on the crystal's structure and ground state.", "r²SCAN+rVV10 puts Cu's and Ag's filled d levels too high, so such a compound's gap is typically 0.6 to 1.1 eV too narrow, and can close.", "With spin–orbit coupling a gap in r²SCAN+rVV10 is usually too narrow, so it needn't be nearer the real one than the gap without."], "structure": {"cell": {"a": 6.398, "c": 12.418}, "sites": [["Ag", "2a", 0, 0, 0], ["Ag", "2c", 0, 0.5, 0.25], ["In", "2b", 0, 0, 0.5], ["Ga", "2d", 0, 0.5, 0.75], ["Te", "8g", 0.2373, 0.2573, 0.8697]], "relaxed_in": "r²SCAN+rVV10", "starting_structure": "a calculated one from the Materials Project"}, "values": {"host_band_gap_eV": 1.13, "stable_charges": [1, 0], "transition_levels": [{"charges": "+1/0", "above_valence_band_eV": 1.13, "below_conduction_band_eV": 0.0, "kind": "shallow donor"}]}, "ground_state": {"method": "r²SCAN+rVV10", "program": "our DFT code", "energy_above_hull_meV_per_atom": 2, "magnetic_order": "none"}, "notes_on_the_results": {"notes": ["VASP then ran HSE06 on three of the defect's structures and on the perfect cell, with the atoms held. Those are the states that were stable in r²SCAN or might become so, and the hybrid hasn't tested any other charge. The valence-band top is the perfect cell's highest level, moved by r²SCAN's step from its k-point to the true top, and the gap of 1.1 eV is HSE06's by our DFT code. These values leave out spin–orbit coupling, which narrows the ground state's gap by 0.19 eV.", "As the Fermi level rises through the gap, the defect's charge goes from +1 to 0. (+1/0) is shallow: no deeper state of its electron was found, and a hydrogen-like model with a calculated band mass of 0.098 free-electron masses binds it by under 0.01 eV. No negative state was found to be stable in the gap (though the crossing (+1/−1) lies only 0.16 eV inside the conduction band).", "Counting from the valence-band top, the study from r²SCAN+rVV10's energies, in the same gap, has (+1/0) shallow, under 0.01 eV from the conduction-band bottom by a hydrogen-like model.", "At a charge of +1, it has 4 Te at 2.55 Å, where Ga had 4 Te at 2.63 Å."]}, "run_times": {"this_property": ["Our DFT code, r²SCAN single point, 2 runs (8 atoms): 10 s (36 k-points) and 18 s (144 k-points) on 4 vCPUs (AMD EPYC).", "Our DFT code, r²SCAN single point with band energies, 3 runs (8 atoms): from 9 s (75 k-points, bands at 4 k-points) to 27 s (5×5×5 k-mesh, bands at 80 k-points) on 4 vCPUs (AMD EPYC), summing to 49 s.", "Our DFT code, HSE06 single point, 2 runs (8 atoms, 75 k-points): 35 to 38 s each on 16 vCPUs (AMD EPYC).", "Our DFT code, r²SCAN DFPT Γ-point phonons, permittivity and Born charges with their ground state (8 atoms, 144 k-points, further k-points of its own for the field's response): 1.9 min on 16 vCPUs (AMD EPYC).", "pydefect, finite-size charge corrections, 14 runs: 2 to 3 s each on 4 vCPUs (AMD EPYC), summing to 40 s.", "Its runs, timed or not, include those on the perfect crystal, and the semilocal search for the defect's structures."]}}